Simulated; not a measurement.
{"material": "Li(110) on ZrN(001) (rock salt structure)", "family": "metal films on conducting carbides and nitrides", "design": {"metal": "Li(110)", "substrate": "ZrN(001)"}, "interface": "Li(110) on ZrN(001) (rock salt structure)", "metal_structure": "bcc", "model": "A clean film on a clean face, at 0 K. It is strained to a common cell with at least six of its atoms to a layer, and never to a smaller one or a multiple of that, even where the two lattices match, so it usually meets the face at many different sites. The work of adhesion is the work to part them, or twice the metal's surface energy if that is less. The contact angle follows from it by the Young–Dupré equation.", "method": "r²SCAN+rVV10 with PAW at 450 eV, in the DFT code. The learned potential PET-MAD searched for the face's reconstruction and the film's placing, and DFT relaxed the lowest that it found, with the ceramic's lower half held and the film's outer layers rigid. There is no dipole correction. Each material's crystal and surface energy, and an insulator's band edges, were calculated once beforehand, and aren't among this design's timed runs.", "check_against_measurements": {"summary": "The work of adhesion was compared with published wetting, mostly read at second hand (Samsonov 1980, Xiao 1996, Nicholas 1998, Frage 2002, and others). Nearly all is of liquid drops, whose works were divided by 0.78, the median ratio of the liquids' measured tensions to the calculated surface energies. Only six pairs on these crystals were scored, too few for a verdict. Changes between Ag, Cu, Co and Ni on TiN were 0.89 J/m² off, against 1.68 for predicting none. The one change of substrate was 2.7 J/m² off, against a single doubtful angle for Co on ZrN, so the least change is supported only for a change of metal. On TiN and TiC, Ag, Cu, Co and Sn came out 0.5 to 1.2 J/m² too high. Pairs that reacted in the laboratory or were disputed were left out, though some are allowed here, such as Co on TiC. The angle was not scored, and the height is unchecked. Those six are all on the rock salt structure. Two that were found later, Cu on Mo₂C and Ag on Ti₂SnC, were missed by 0.1 and 0.2 J/m². The second was calculated to wet fully, so its value is just twice silver's surface energy. The other structures are unchecked, as are films of Sb, Bi and compounds.", "properties": {"work of adhesion": {"bar": "missed, with an error in a change of 1.30 J/m² where at most 0.45 was allowed, on 4 independent changes where 8 were needed", "least_change_taken_as_resolved": "1.5 J/m²"}}}, "caution": "Some of these results are doubtful; see the notes after them.", "work_of_adhesion_J_per_m2": 1.1, "work_to_part_J_per_m2": 1.6, "work_to_part_before_sides_relax_J_per_m2": 2.0, "work_to_part_by_PET_MAD_J_per_m2": 1.25, "given_back_as_sides_relax_J_per_m2": {"film": 0.3, "ceramic": 0.1}, "contact_angle_degrees": 0, "metal_surface_energy_J_per_m2": 0.55, "ceramic_surface_energy_mean_of_both_faces_J_per_m2": 1.92, "first_layer_above_highest_ceramic_atom_angstrom": 2.29, "first_layer_to_nearest_ceramic_atom": {"Li–Zr": {"least_angstrom": 3.0, "mean_angstrom": 3.17, "film_atoms": 12, "film_atoms_near_the_least": 10, "near_means_within_angstrom": 0.35}, "Li–N": {"least_angstrom": 1.96, "mean_angstrom": 2.38, "film_atoms": 12, "film_atoms_near_the_least": 10, "near_means_within_angstrom": 0.35}}, "in_the_top_angstrom_of_a_cell_of_the_bare_face": "1 N and 1 Zr", "area_angstrom2": 104.8, "film_principal_strains": [0.023, -0.0001], "angle_as_laid_between_film_shortest_in_plane_bond_and_face_shortest_repeat_degrees": 26.6, "k_mesh": [3, 2, 1], "structure_relaxed_by_PET_MAD": {"cell_angstrom": [[-6.473, 6.473, 0.0], [-9.71, -6.473, 0.0], [0.0, 0.0, 27.185]], "elements": ["Zr", "Zr", "Zr", "Zr", "Zr", "Zr", "Zr", "Zr", "Zr", "Zr", "N", "N", "N", "N", "N", "N", "N", "N", "N", "N", "Zr", "Zr", "Zr", "Zr", "Zr", "Zr", "Zr", "Zr", "Zr", "Zr", "N", "N", "N", "N", "N", "N", "N", "N", "N", "N", "Zr", "Zr", "Zr", "Zr", "Zr", "Zr", "Zr", "Zr", "Zr", "Zr", "N", "N", "N", "N", "N", "N", "N", "N", "N", "N", "Zr", "Zr", "Zr", "Zr", "Zr", "Zr", "Zr", "Zr", "Zr", "Zr", "N", "N", "N", "N", "N", "N", "N", "N", "N", "N", "Li", "Li", "Li", "Li", "Li", "Li", "Li", "Li", "Li", "Li", "Li", "Li", "Li", "Li", "Li", "Li", "Li", "Li", "Li", "Li", "Li", "Li", "Li", "Li", "Li", "Li", "Li", "Li", "Li", "Li", "Li", "Li", "Li", "Li", "Li", "Li", "Li", "Li", "Li", "Li", "Li", "Li", "Li", "Li", "Li", "Li", "Li", "Li"], "positions_angstrom": [[-11.328, 1.618, 5.649], [-8.092, -1.618, 5.649], [-8.092, 1.618, 5.649], [-8.092, 4.854, 5.649], [-4.855, -1.618, 5.649], [-4.855, 1.618, 5.649], [-4.855, 4.854, 5.649], [-1.618, 1.618, 5.649], [-11.328, -1.618, 5.649], [-8.092, -4.855, 5.649], [-6.473, -3.237, 5.5], [-9.709, -0.0, 5.5], [-9.709, 3.236, 5.5], [-3.236, -0.0, 5.5], [-6.473, -0.0, 5.5], [-6.473, 3.236, 5.5], [-6.473, 6.472, 5.5], [-3.236, 3.236, 5.5], [-12.946, -0.0, 5.5], [-9.709, -3.237, 5.5], [-12.946, 0.0, 7.828], [-9.71, -3.236, 7.828], [-9.71, 0.0, 7.828], [-9.71, 3.236, 7.828], [-6.473, -3.236, 7.828], [-6.473, 0.0, 7.828], [-6.473, 3.236, 7.828], [-3.236, 0.0, 7.828], [-3.236, 3.236, 7.828], [0.0, 0.0, 7.828], [-11.328, 1.618, 7.828], [-8.091, -1.618, 7.828], [-8.091, 1.618, 7.828], [-8.091, 4.855, 7.828], [-4.855, -1.618, 7.828], [-4.855, 1.618, 7.828], [-4.855, 4.855, 7.828], [-1.618, 1.618, 7.828], [-11.328, -1.618, 7.828], [-8.091, -4.855, 7.828], [-11.327, 1.62, 10.119], [-8.091, -1.615, 10.121], [-8.091, 1.619, 10.119], [-8.091, 4.857, 10.119], [-4.856, -1.616, 10.121], [-4.854, 1.62, 10.119], [-4.853, 4.858, 10.119], [-1.618, 1.623, 10.119], [-11.326, -1.614, 10.122], [-8.092, -4.85, 10.118], [-6.471, -3.234, 10.173], [-9.705, 0.002, 10.175], [-9.707, 3.237, 10.17], [-3.234, 0.003, 10.17], [-6.47, 0.001, 10.175], [-6.469, 3.237, 10.167], [0.002, 0.004, 10.167], [-3.233, 3.238, 10.171], [-12.943, 0.003, 10.17], [-9.706, -3.233, 10.173], [-12.947, 0.007, 12.373], [-9.71, -3.232, 12.383], [-9.706, 0.008, 12.393], [-9.707, 3.235, 12.372], [-6.472, -3.239, 12.388], [-6.47, 0.002, 12.388], [-6.468, 3.241, 12.372], [-3.235, 0.004, 12.377], [-3.236, 3.238, 12.381], [-0.002, 0.001, 12.372], [-11.325, 1.621, 12.43], [-8.087, -1.616, 12.416], [-8.084, 1.627, 12.411], [-8.088, 4.856, 12.444], [-4.846, -1.619, 12.439], [-4.85, 1.621, 12.419], [-14.562, -1.612, 12.444], [-11.324, -4.851, 12.416], [-11.329, -1.612, 12.441], [-8.092, -4.856, 12.408], [-17.791, -1.606, 14.477], [-17.79, 1.611, 14.415], [-20.995, -1.628, 14.449], [-21.047, -4.856, 14.46], [-21.045, 4.87, 14.473], [-21.032, 1.633, 14.423], [-24.265, -1.623, 14.401], [-24.302, -4.886, 14.4], [-24.257, 1.669, 14.406], [-25.514, -0.076, 16.23], [-27.547, -1.596, 14.451], [-29.162, 0.675, 16.52], [-14.515, -1.52, 17.095], [-16.301, 0.476, 16.477], [-17.858, -1.754, 17.103], [-19.464, -3.928, 16.537], [-19.2, 3.002, 16.387], [-19.579, 0.336, 16.443], [-20.972, -1.854, 17.101], [-22.969, -3.18, 16.26], [-22.52, 2.755, 16.486], [-22.774, 0.015, 16.317], [-25.742, -3.234, 16.358], [-27.544, -1.26, 17.124], [-16.189, -1.513, 19.229], [-18.346, 0.645, 19.229], [-19.695, -2.052, 19.229], [-21.044, -4.749, 19.229], [-20.504, 2.803, 19.229], [-21.853, 0.106, 19.229], [-23.201, -2.592, 19.229], [-24.55, -5.289, 19.229], [-24.01, 2.263, 19.229], [-25.359, -0.434, 19.229], [-26.708, -3.131, 19.229], [-28.865, -0.973, 19.229], [-14.436, -1.243, 21.685], [-16.593, 0.915, 21.685], [-17.942, -1.782, 21.685], [-19.29, -4.48, 21.685], [-18.751, 3.072, 21.685], [-20.1, 0.375, 21.685], [-21.448, -2.322, 21.685], [-22.797, -5.019, 21.685], [-22.257, 2.533, 21.685], [-23.606, -0.164, 21.685], [-24.954, -2.861, 21.685], [-27.112, -0.704, 21.685]]}, "structure_relaxed_by_DFT": {"cell_angstrom": [[-6.473, 6.473, 0.0], [-9.71, -6.473, 0.0], [0.0, 0.0, 27.185]], "elements": ["Zr", "Zr", "Zr", "Zr", "Zr", "Zr", "Zr", "Zr", "Zr", "Zr", "N", "N", "N", "N", "N", "N", "N", "N", "N", "N", "Zr", "Zr", "Zr", "Zr", "Zr", "Zr", "Zr", "Zr", "Zr", "Zr", "N", "N", "N", "N", "N", "N", "N", "N", "N", "N", "Zr", "Zr", "Zr", "Zr", "Zr", "Zr", "Zr", "Zr", "Zr", "Zr", "N", "N", "N", "N", "N", "N", "N", "N", "N", "N", "Zr", "Zr", "Zr", "Zr", "Zr", "Zr", "Zr", "Zr", "Zr", "Zr", "N", "N", "N", "N", "N", "N", "N", "N", "N", "N", "Li", "Li", "Li", "Li", "Li", "Li", "Li", "Li", "Li", "Li", "Li", "Li", "Li", "Li", "Li", "Li", "Li", "Li", "Li", "Li", "Li", "Li", "Li", "Li", "Li", "Li", "Li", "Li", "Li", "Li", "Li", "Li", "Li", "Li", "Li", "Li", "Li", "Li", "Li", "Li", "Li", "Li", "Li", "Li", "Li", "Li", "Li", "Li"], "positions_angstrom": [[-11.328, 1.618, 5.649], [-8.092, -1.618, 5.649], [-8.092, 1.618, 5.649], [-8.092, 4.854, 5.649], [-4.855, -1.618, 5.649], [-4.855, 1.618, 5.649], [-4.855, 4.854, 5.649], [-1.618, 1.618, 5.649], [-11.328, -1.618, 5.649], [-8.092, -4.855, 5.649], [-6.473, -3.237, 5.5], [-9.709, -0.0, 5.5], [-9.709, 3.236, 5.5], [-3.236, -0.0, 5.5], [-6.473, -0.0, 5.5], [-6.473, 3.236, 5.5], [-6.473, 6.472, 5.5], [-3.236, 3.236, 5.5], [-12.946, -0.0, 5.5], [-9.709, -3.237, 5.5], [-12.946, 0.0, 7.828], [-9.71, -3.236, 7.828], [-9.71, 0.0, 7.828], [-9.71, 3.236, 7.828], [-6.473, -3.236, 7.828], [-6.473, 0.0, 7.828], [-6.473, 3.236, 7.828], [-3.236, 0.0, 7.828], [-3.236, 3.236, 7.828], [0.0, 0.0, 7.828], [-11.328, 1.618, 7.828], [-8.091, -1.618, 7.828], [-8.091, 1.618, 7.828], [-8.091, 4.855, 7.828], [-4.855, -1.618, 7.828], [-4.855, 1.618, 7.828], [-4.855, 4.855, 7.828], [-1.618, 1.618, 7.828], [-11.328, -1.618, 7.828], [-8.091, -4.855, 7.828], [-11.328, 1.619, 10.113], [-8.091, -1.617, 10.113], [-8.091, 1.617, 10.112], [-8.092, 4.856, 10.11], [-4.857, -1.618, 10.113], [-4.855, 1.617, 10.11], [-4.854, 4.856, 10.109], [-1.619, 1.621, 10.11], [-11.326, -1.616, 10.113], [-8.092, -4.851, 10.112], [-6.475, -3.236, 10.165], [-9.708, 0.001, 10.166], [-9.71, 3.236, 10.162], [-3.238, 0.001, 10.161], [-6.473, 0.001, 10.165], [-6.473, 3.235, 10.158], [-0.001, 0.003, 10.158], [-3.236, 3.237, 10.161], [-12.946, 0.003, 10.163], [-9.71, -3.235, 10.164], [-12.947, 0.004, 12.369], [-9.713, -3.233, 12.382], [-9.706, 0.007, 12.389], [-9.709, 3.237, 12.367], [-6.475, -3.24, 12.388], [-6.472, 0.002, 12.385], [-6.468, 3.241, 12.364], [-3.236, 0.004, 12.372], [-3.238, 3.238, 12.372], [-0.005, -0.0, 12.364], [-11.328, 1.62, 12.396], [-8.091, -1.617, 12.374], [-8.087, 1.627, 12.381], [-8.091, 4.856, 12.403], [-4.851, -1.62, 12.4], [-4.854, 1.62, 12.382], [-14.565, -1.615, 12.404], [-11.329, -4.852, 12.381], [-11.332, -1.612, 12.4], [-8.096, -4.859, 12.378], [-17.797, -1.616, 14.421], [-17.804, 1.617, 14.37], [-21.009, -1.628, 14.403], [-21.034, -4.855, 14.418], [-21.043, 4.859, 14.424], [-21.029, 1.63, 14.372], [-24.27, -1.623, 14.334], [-24.316, -4.889, 14.358], [-24.236, 1.674, 14.368], [-25.399, -0.119, 16.212], [-27.534, -1.605, 14.405], [-29.147, 0.794, 16.529], [-14.482, -1.428, 17.06], [-16.36, 0.51, 16.495], [-17.879, -1.805, 17.044], [-19.451, -4.027, 16.574], [-19.178, 2.983, 16.414], [-19.626, 0.301, 16.414], [-21.02, -1.971, 17.076], [-23.1, -3.116, 16.222], [-22.462, 2.74, 16.512], [-22.751, 0.018, 16.331], [-25.781, -3.23, 16.352], [-27.523, -1.179, 17.067], [-16.19, -1.517, 19.197], [-18.348, 0.64, 19.197], [-19.696, -2.057, 19.197], [-21.045, -4.754, 19.197], [-20.505, 2.798, 19.197], [-21.854, 0.101, 19.197], [-23.202, -2.596, 19.197], [-24.551, -5.293, 19.197], [-24.011, 2.259, 19.197], [-25.36, -0.438, 19.197], [-26.709, -3.135, 19.197], [-28.866, -0.978, 19.197], [-14.437, -1.248, 21.654], [-16.594, 0.91, 21.654], [-17.943, -1.787, 21.654], [-19.292, -4.484, 21.654], [-18.752, 3.068, 21.654], [-20.101, 0.371, 21.654], [-21.449, -2.326, 21.654], [-22.798, -5.023, 21.654], [-22.258, 2.528, 21.654], [-23.607, -0.169, 21.654], [-24.955, -2.866, 21.654], [-27.113, -0.708, 21.654]]}, "work_of_adhesion_is_capped": "The calculated work to part is larger than the metal's own work of cohesion, so the work of adhesion is the latter. The work to part is the interface's, and a margin of under about 0.1 J/m² doesn't settle which would break first.", "notes_on_the_results": {"warnings": ["The first layer's atoms have moved sideways against one another by 1.1 Å in rms, so that layer has turned or rearranged under the rest of the film, and the results are for that structure. In PET-MAD this placing takes 1.25 J/m² to part, against a median of 1.21 for all 16.", "Relaxed from where they part, the two sides would give 1.68 J/m². The work to part is less, since a side lies lower when it's relaxed as it was first made.", "In every placing that PET-MAD tried, some atom left its layer, so this interface is not abrupt."]}, "run_times": ["search of a film's placings with PET-MAD (128 atoms): 140 s on 16 vCPUs (AMD EPYC).", "r²SCAN+rVV10 relaxation of a slab, 6 runs (48 to 128 atoms): 17 to 366 s each on 16 vCPUs (AMD EPYC)."]}